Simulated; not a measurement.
{"formula": "Cu2ZnSiTe3S", "space_group": "Cm", "property": "surface energy and band edges", "of": {"face": "(1 1 -1)", "terminations": ["half a plane of Zn, with S at 0.68 Å beneath it as cut", "half a plane of Zn, with Te at 0.72 Å beneath it as cut"]}, "method": {"name": "r²SCAN on a slab, with HSE06 for the band edges that are marked so", "program": "dft", "known_error": "In our tests on ten faces, ionisation energies were on average 0.4 eV off in HSE06 and 0.8 in r²SCAN, and up to 1.1 and 1.7 too low (MgO), and seven faces' affinities 0.3 and 0.4 eV off on average, and up to 0.9 and 1.2; the surface energy is untested."}, "notes": ["The cut leaves half of one plane on each side, and a face that ends in a whole plane can have very different values.", "The cut breaks 4.0 Zn–Te (2.64 to 2.70 Å), 2.7 Cu–S (2.28 Å), 2.7 Cu–Te (2.56 Å) and 1.3 Zn–S (2.42 Å) bonds per nm², for the two new faces together.", "The slab's two sides differ, so its energy and stress are their means, and any pair of numbers is in the order of the terminations.", "The slab is bare and stoichiometric. A learned potential (PET-OMat) chose its cut and starting positions, from which r²SCAN relaxed it, with its middle held. A reconstruction may have been missed.", "The values leave out spin–orbit coupling.", "The remaining notes are on the crystal's structure and ground state.", "r²SCAN puts Cu's and Ag's filled d levels too high, so such a compound's gap is typically 0.6 to 1.1 eV too narrow, and can close."], "caution": "Some of these results are doubtful; see the notes after them.", "values": {"mean_surface_energy_J_per_m2": 0.4, "ionisation_energy_eV": [5.17, 4.37], "electron_affinity_eV": [4.61, 3.8], "ionisation_energy_hse06_eV": [5.62, 4.71], "electron_affinity_hse06_eV": [4.51, 3.6], "mean_tensile_surface_stress_averaged_over_directions_N_per_m": -0.1, "outer_atoms_move_out_from_slab_middle_A": [{"Zn": -1.91}, {"Zn": -0.88}]}, "structure": {"cell": {"a": 8.15, "b": 8.236, "c": 7.008, "beta": 124.71}, "sites": [["Cu", "4b", 0, 0.2234, 0], ["Zn", "2a", 0.4683, 0, 0.4627], ["Si", "2a", 0.0046, 0, 0.4626], ["Te", "2a", 0.6222, 0, 0.2084], ["Te", "4b", 0.12, 0.2422, 0.7334], ["S", "2a", 0.1074, 0, 0.2331]], "relaxed_in": "r²SCAN", "starting_structure": "a calculated one from the Open Quantum Materials Database", "slab": {"atoms": 64, "thickness_A": 20.6, "surface_cell": {"a": 7.08, "b": 10.86, "gamma": 102.7}}}, "ground_state": {"method": "r²SCAN", "program": "dft", "energy_above_hull_meV_per_atom": 48, "magnetic_order": "none"}, "notes_on_the_results": {"notes": ["Relaxing forms new Cu–Zn bonds of 2.51 Å.", "It moves Zn atoms by up to 2.3 Å, so the values are of a face that has rearranged, and may no longer end as it was cut.", "Another cut of this face gives 0.45 J/m², as the mean of its two sides."]}, "run_times": {"this_property": ["The learned potential PET-OMat, first guess at the structure, which DFT may not use (8 atoms): 12 s on 4 vCPUs (AMD EPYC).", "The learned potential PET-OMat, screening and relaxations of candidate slabs, 4 runs (at most 128 atoms): from 52 s (1 face) to 4.0 min (13 faces) on 16 vCPUs, summing to 7.5 min.", "r²SCAN single point, 23 runs: from 19 s (24 atoms, 20 k-points, cell with vacuum) to 5.7 min (64 atoms, 40 k-points, cell with vacuum) on 16 vCPUs (AMD EPYC), summing to 30 min.", "r²SCAN single point, 4 runs: from 23 s (8 atoms, 140 k-points) to 63 s (24 atoms, 16 k-points, cell with vacuum) on 4 vCPUs (AMD EPYC), summing to 2.8 min.", "r²SCAN single point, 2 runs (8 atoms): 12 s (150 k-points) and 18 s (144 k-points) on 4 vCPUs (Intel Xeon 6975P-C).", "r²SCAN single point (16 atoms, 84 k-points): 23 s on 16 vCPUs (AMD EPYC).", "r²SCAN relaxation in a fixed cell, 8 runs (cell with vacuum): from 41 s (24 atoms, 16 k-points, 6 steps) to 4.6 min (64 atoms, 12 k-points, 11 steps) on 16 vCPUs (AMD EPYC), summing to 17 min.", "r²SCAN single point with band energies, 4 runs (cell with vacuum): from 64 s (32 atoms, 20 k-points, bands at 29 k-points) to 3.0 min (64 atoms, 12 k-points, bands at 17 k-points) on 16 vCPUs (AMD EPYC), summing to 8.0 min.", "r²SCAN single point with band energies, 2 runs (8 atoms, bands at 1 k-point): 11 s (75 k-points) and 13 s (100 k-points) on 4 vCPUs (AMD EPYC).", "HSE06 single point with band energies (8 atoms, 75 k-points, bands at 3 k-points): 36 s on 16 vCPUs (AMD EPYC).", "HSE06 single point, 4 runs (cell with vacuum): from 70 s (24 atoms, 9 k-points) to 4.3 min (48 atoms, 6 k-points) on 16 vCPUs (AMD EPYC), summing to 10 min.", "Together these used 20 vCPU-hours.", "These runs were for 6 cuts of its faces together."]}}